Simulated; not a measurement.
{"formula": "MoRhPd2", "space_group": "P4mm", "property": "plasma frequency and Fermi velocity", "method": {"name": "r²SCAN", "program": "The DFT code and BoltzTraP2 26.3.1", "known_error": "In our tests on 28 metals, its plasma frequencies missed the measured ones by 13% in the median and were mostly too high, most of all in the magnets Fe and FeSn, at 1.7 and 2.6 times the measured."}, "notes": ["BoltzTraP2 interpolated the bands from 315 irreducible k-points. The sums over the Fermi surface are at 300 K, without spin–orbit coupling. The plasma frequency is Drude's, unscreened. All electrons are taken to have one mean free path λ, which isn't calculated. Correlations that make electrons heavier are left out."], "values": {"plasma_frequency_eV": 6.56, "rms_fermi_velocity_1e5_m_per_s": 5.48, "resistivity_times_mean_free_path_1e-16_ohm_m2": 6.56, "lowest_plasma_frequency_eV": 4.6, "highest_plasma_frequency_eV": 7.35, "resistivity_times_mean_free_path_along_best_axis_1e-16_ohm_m2": 5.27, "resistivity_times_mean_free_path_along_worst_axis_1e-16_ohm_m2": 12.9}, "structure": {"cell": {"a": 2.749, "c": 7.802}, "sites": [["Mo", "1a", 0, 0, 0], ["Rh", "1b", 0.5, 0.5, 0.2286], ["Pd", "1a", 0, 0, 0.4879], ["Pd", "1b", 0.5, 0.5, 0.7493]], "relaxed_in": "r²SCAN", "starting_structure": "a calculated one from the Alexandria database"}, "ground_state": {"method": "r²SCAN", "program": "dft", "energy_above_hull_meV_per_atom": 50, "magnetic_order": "none"}, "notes_on_the_results": {"notes": ["The plasma frequency is 7.35 eV in the ab plane and 4.60 along c, with a root mean square of 6.56. On their own k-mesh, these sums have 0.81 states per eV and atom at the Fermi level.", "The resistivity times λ is 5.27 × 10⁻¹⁶ Ω m² in the ab plane and 12.9 along c, with a harmonic mean of 6.56."]}, "run_times": {"this_property": ["r²SCAN single point with band energies, 3 runs (4 atoms, 726 k-points): from 13 s (bands at 126 k-points) to 19 s (bands at 320 k-points) on 4 vCPUs (AMD EPYC), summing to 49 s.", "BoltzTraP2, band interpolation and Boltzmann transport, 2 runs (4 atoms, 8 bands): 15 s (126 irreducible k-points) and 17 s (315 irreducible k-points) on 4 vCPUs (AMD EPYC).", "Together these used 5.4 vCPU-minutes."]}}